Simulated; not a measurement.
{"formula": "KCeMgBr6", "space_group": "P-31c", "property": "magnetic ground state among collinear orders", "method": {"name": "r²SCAN+U (U = 1 eV on Ce)", "program": "dft", "known_error": "On oxides and halides of Ce and uranium we have tested it on only two measured magnets, which are too few to give its error."}, "notes": ["The moments are spins alone, and a site's is that within a sphere whose radius is about 0.4 of its atom's shortest bond.", "This is the lowest state found from seven collinear starts.", "In our tests on UO₂, CeO₂ and CeF₃, the gap in r²SCAN+U was about 1 to 3 eV too narrow (against the measured gaps in Chen and Kaltsoyannis, J. Phys. Chem. C 126, 11426, 2022; Lukens et al., Chemical Science, 2023; and Itoh et al., Journal of Luminescence, 2009)."], "caution": "Some of these results are doubtful; see the notes after them.", "structure": {"cell": {"a": 7.28, "c": 14.119}, "sites": [["K", "2b", 0, 0, 0], ["Ce", "2c", "1/3", "2/3", 0.25], ["Mg", "2d", "2/3", "1/3", 0.25], ["Br", "12i", 0.0241, 0.3778, 0.6376]], "relaxed_in": "r²SCAN+U (U = 1 eV on Ce)", "starting_structure": "a calculated one from the Alexandria database"}, "values": {"magnetic_order": "ferromagnetic", "kind_of_order_is_decided_in_this_method": false, "net_moment_μB_per_formula_unit": 1.0, "magnetisation_T": 0.036, "site_moments_μB": {"Ce": 1.01}}, "ground_state": {"method": "r²SCAN+U", "program": "dft", "energy_above_hull_meV_per_atom": 31}, "notes_on_the_results": {"notes": ["The magnetic order is undecided, since the lowest states are too close to rank with confidence. One of them has opposed spins and no net moment, and the values are for another. The spins lie 7.3 Å or more apart and hardly couple, so they would be paramagnetic at all but the lowest temperatures.", "The electrons with a U may settle in several states, and this is the lowest that a search found in this cell. The moment on Ce is the spin alone, without the orbital moment, which opposes the spin and is usually larger. A run that starts from free atoms' orbitals, with high parallel spins, ends instead in another insulating state. That lies 25 meV per atom above the lowest state that a search of the orbitals finds, with both on a starting guess that a learned potential had relaxed and DFT hadn't."]}}